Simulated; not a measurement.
{"formula": "C10H12CdN10O4S2", "space_group": "P2_1/c", "property": "spin–orbit splittings at the band edges", "method": {"name": "r²SCAN with spin–orbit coupling", "program": "dft", "known_error": "In our tests on 11 semiconductors with no atom heavier than tellurium, r²SCAN's split-off energies were typically 5% under the measured ones (in Carrier and Wei, arXiv:cond-mat/0403409), while its gaps are usually too narrow, and its spin splittings have had only one test against measurement (Sakano et al., arXiv:1205.3005)."}, "notes": ["The bands, and so the gap, were made self-consistent with spin–orbit coupling, with no atom moved.", "The crystal has an inversion, which with time reversal keeps every level twofold, so no band's spins are split.", "Coordinates of k are in the reciprocal axes of the conventional cell.", "The remaining notes are on the crystal's structure and ground state.", "The gap in r²SCAN+rVV10 is typically 20 to 30% too narrow, by our tests."], "structure": {"cell": {"a": 12.273, "b": 6.897, "c": 10.668, "beta": 105.83}, "sites": [["Cd", "2a", 0, 0, 0], ["C", "4e", 0.0732, 0.1469, 0.3149], ["C", "4e", 0.1962, 0.7184, 0.1978], ["C", "4e", 0.3449, 0.2097, 0.765], ["C", "4e", 0.3599, 0.5018, 0.3058], ["C", "4e", 0.41, 0.338, 0.8727], ["O", "4e", 0.4187, 0.5176, 0.8368], ["O", "4e", 0.451, 0.223, 0.4839], ["N", "4e", 0.026, 0.1052, 0.2071], ["N", "4e", 0.1662, 0.6868, 0.5863], ["N", "4e", 0.2472, 0.7222, 0.5251], ["N", "4e", 0.2931, 0.6269, 0.2039], ["N", "4e", 0.3239, 0.6658, 0.0951], ["H", "4e", 0.1523, 0.714, 0.2725], ["H", "4e", 0.2557, 0.2523, 0.7432], ["H", "4e", 0.3318, 0.5287, 0.3925], ["H", "4e", 0.3715, 0.2377, 0.6769], ["H", "4e", 0.4483, 0.5454, 0.3254], ["H", "4e", 0.4682, 0.5949, 0.9126], ["S", "4e", 0.1389, 0.2058, 0.4641]], "relaxed_in": "r²SCAN+rVV10", "starting_structure": "a measured one from the Crystallography Open Database"}, "values": {"r²SCAN_gap_without_the_coupling_eV": 4.02, "r²SCAN_gap_with_the_coupling_eV": 4.01, "valence_top_at": "near k = (0.25, 0, 0.08)", "conduction_bottom_at": "near k = (0.42, 0, −0.25)", "valence_spin_splitting_meV": 0, "valence_spin_splitting_coefficient_α_eV_Å": 0, "conduction_spin_splitting_meV": 0, "conduction_spin_splitting_coefficient_α_eV_Å": 0}, "ground_state": {"method": "r²SCAN+rVV10", "program": "dft", "energy_above_hull_meV_per_atom": 262, "magnetic_order": "none"}, "notes_on_the_results": {"notes": ["Without the coupling, neither edge is a threefold level that lies clear of the other bands, so no split-off energy is given."]}, "run_times": {"this_property": ["r²SCAN single point, 2 runs (78 atoms): 10 s (12 k-points) and 21 s (50 k-points) on 16 vCPUs (AMD EPYC).", "r²SCAN single point with band energies, 3 runs (78 atoms, 12 k-points): from 20 s (bands at 18 k-points) to 35 s (bands at 55 k-points) on 16 vCPUs (AMD EPYC), summing to 76 s.", "r²SCAN+SOC single point with band energies (78 atoms, 12 k-points, with a search for the band edges over many further k-points): 52 s on 16 vCPUs (AMD EPYC).", "Together these used 42 vCPU-minutes."]}}